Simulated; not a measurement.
{"formula": "Au2Zn2Al", "space_group": "Cmc2_1", "property": "relaxed structure and formation energy", "method": {"name": "r²SCAN", "program": "our DFT code", "known_error": "On alloys and other crystals with few anions or none in our tests, it missed measured formation enthalpies by 0.05 eV per atom and volumes by 1.5% on average. Its competing phases and elements may have used any of our builds. Put on one zero, their energies agreed within 0.13 meV per atom in nine of ten, but about one magnetic run in fifty ended in another state."}, "notes": ["A learned potential took the relaxation's first steps, and DFT finished it. No distortion of lower symmetry was looked for, except any that an order of spins or orbitals brings, so the crystal may be unstable against one.", "The values with spin–orbit coupling rest on a further run, with no atom moved. All the others leave it out. In our tests on six compounds, our DFT code and VASP differed by 0.01 eV per atom on average in the coupling's effect on the formation energy.", "The hull is built from a list of measured and predicted phases of these elements, in the same method. Most of those were relaxed by a learned potential and then loosely by DFT, which in a few left the potential's cell as it was.", "In our tests the cohesive energies of 22 transition metals missed by 0.4 eV per atom on average, and a compound carries its elements' errors in proportion.", "The states at the Fermi level are averaged over about 0.1 eV.", "A label such as Au1 counts that element's sites, in the structure's order.", "The formation energy is relative to fcc Au, hcp Zn and fcc Al."], "values": {"formation_energy_eV_per_atom": -0.267, "energy_above_hull_meV_per_atom": 46, "cohesive_energy_eV_per_atom": 2.94, "band_gap_eV": 0.0, "states_at_fermi_level_per_eV_per_atom": 0.2, "unenhanced_sommerfeld_coefficient_mJ_per_K2_per_mol_of_atoms": 0.46, "density_g_per_cm3": 11.2, "volume_Å3_per_atom": 16.36, "magnetic_order": "none", "formation_energy_with_spin_orbit_eV_per_atom": -0.285, "band_gap_with_spin_orbit_eV": 0.0, "states_at_fermi_level_with_spin_orbit_per_eV_per_atom": 0.19, "dimensions_of_bonding": 3, "is_polar": true, "nearest_neighbours_Å": {"Au–Al": 2.57, "Au–Zn": 2.63}, "neighbours": {"Au1": "2 Al at 2.61 Å, 6 Zn (2 at 2.67, 2 at 2.69 and 2 at 2.81 Å) and 3 Au (2 at 3.05 and 1 at 3.10 Å)", "Au2": "3 Al (2 at 2.57 and 1 at 2.77 Å), 5 Zn at 2.63 to 3.01 Å and 1 Au at 3.10 Å", "Zn1": "6 Au at 2.63 to 3.01 Å, 2 Zn at 2.65 and 2.92 Å and 3 Al (1 at 2.85 and 2 at 2.94 Å)", "Zn2": "5 Au (1 at 2.65, 2 at 2.67 and 2 at 2.81 Å), 4 Zn (1 at 2.65, 1 at 2.92 and 2 at 3.02 Å) and 2 Al at 2.90 Å", "Al": "5 Au (2 at 2.57, 2 at 2.61 and 1 at 2.77 Å) and 5 Zn (1 at 2.85, 2 at 2.90 and 2 at 2.94 Å)"}, "lowest_mixture_of_other_formulas": [{"formula": "Au8Zn9Al3", "space_group": "Pm", "share_of_atoms": 0.889, "formation_energy_eV_per_atom": -0.29, "structure_is_from": "our own calculations"}, {"formula": "AuAl2", "space_group": "Fm-3m", "share_of_atoms": 0.087, "formation_energy_eV_per_atom": -0.483, "structure_is_from": "the Materials Project"}, {"formula": "Au7Al4", "space_group": "P2_1/m", "share_of_atoms": 0.024, "formation_energy_eV_per_atom": -0.349, "structure_is_from": "our own calculations"}], "energy_above_that_mixture_meV_per_atom": 41}, "structure": {"cell": {"a": 4.306, "b": 13.777, "c": 5.515}, "sites": [["Au", "4a", 0, 0.0471, 0], ["Au", "4a", 0, 0.2716, 0.0356], ["Zn", "4a", 0, 0.3379, 0.5548], ["Zn", "4a", 0, 0.4556, 0.1735], ["Al", "4a", 0, 0.1392, 0.4134]], "relaxed_in": "r²SCAN", "before_relaxation": {"source": "a calculated one from the Alexandria database", "space_group": "Cmc2_1", "cell": {"a": 4.392, "b": 13.895, "c": 5.518}, "sites": [["Au", "4a", 0, 0.0495, 0], ["Au", "4a", 0, 0.2717, 0.0412], ["Zn", "4a", 0, 0.338, 0.5598], ["Zn", "4a", 0, 0.4574, 0.1729], ["Al", "4a", 0, 0.1386, 0.4258]]}}, "notes_on_the_results": {"notes": ["The crystal lies 46 meV per atom above another structure of this formula, one from our own calculations in space group P2_1/m. That structure has a formation energy of −0.313 eV per atom and 17.2 Å³ per atom, and is listed with 10 atoms in its primitive cell. On its own mesh of k-points, that structure's gap is zero in r²SCAN.", "No lower state came from starting with parallel spins."]}, "run_times": {"relaxation_and_ground_state": ["The learned potential PET-MAD, first guess at the structure, which DFT may not use (10 atoms): 14 s on 4 vCPUs (AMD EPYC).", "Our DFT code, r²SCAN single point, 5 runs (10 atoms): from 12 s (200 k-points, light settings) to 33 s (576 k-points) on 4 vCPUs (AMD EPYC), summing to 1.8 min.", "Our DFT code, r²SCAN relaxation, 2 runs (10 atoms): 17 s (240 k-points, 6 steps) and 23 s (576 k-points, 5 steps) on 16 vCPUs (AMD EPYC).", "Our DFT code, r²SCAN single point with band energies (10 atoms, 270 k-points, bands at 238 k-points): 18 s on 16 vCPUs (AMD EPYC).", "Our DFT code, r²SCAN single point with density of states (10 atoms, 144 k-points, 1,152-point k-mesh for the density of states): 15 s on 16 vCPUs (AMD EPYC).", "Our DFT code, r²SCAN+SOC single point with density of states (10 atoms, 144 k-points, 1,152-point k-mesh for the density of states): 44 s on 16 vCPUs (AMD EPYC).", "Together these used 39 vCPU-minutes."]}}